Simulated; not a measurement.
{"formula": "K4LiPu3O12", "space_group": "Im-3m", "property": "refractive index and optical absorption", "method": {"name": "r²SCAN by independent particles, moved to HSE06's gap, without excitons, local fields, phonons or spin–orbit coupling", "program": "dft", "known_error": "In our test on PbTe, whose gap spin–orbit coupling nearly closes, this method falsely made it a solar cell of 28% efficiency."}, "notes": ["Spin–orbit coupling, which is left out, splits a partly filled f shell, and may change the gap and this spectrum markedly.", "The onsets share the error of HSE06's gap. We have no test on such magnets, and in our tests on four magnetic dioxides of actinides HSE06 missed the measured gap by 0.3 eV on average.", "Coordinates of k are in the reciprocal axes of the conventional cell.", "The remaining notes are on the crystal's structure and ground state.", "A partly filled 5f shell has several states in r²SCAN, and a calculation can end in one that is up to 0.1 eV per atom above the lowest, with another gap and another ranking of the magnetic orders.", "r²SCAN puts the filled 5f levels of plutonium too high and the empty ones too low, so the real gap may be much wider than r²SCAN's, as it was by 1.5 to 2 eV in our tests of three dioxides.", "The ground state's two gaps alone don't show whether spin–orbit coupling has inverted the bands.", "With spin–orbit coupling a gap in r²SCAN is usually too narrow, unless the bands are inverted, so it needn't be nearer the real one than the gap without.", "r²SCAN can choose the wrong magnetic order, or give one to a crystal that really has none."], "caution": "Some of these results are doubtful; see the notes after them.", "structure": {"cell": {"a": 8.461}, "sites": [["K", "8c", 0.25, 0.25, 0.25], ["Li", "2a", 0, 0, 0], ["Pu", "6b", 0, 0.5, 0.5], ["O", "12d", 0.25, 0, 0.5], ["O", "12e", 0.2792, 0, 0]], "relaxed_in": "r²SCAN", "starting_structure": "a calculated one from the Alexandria database"}, "values": {"refractive_index_at_long_wavelengths": 2.13, "electronic_permittivity": 4.55, "refractive_index_at_589_nm": 2.3, "abbe_number": null, "onset_of_direct_absorption_at_1_per_μm_eV": 2.59, "onset_above_band_gap_eV": 0.32, "onset_of_direct_absorption_at_10_per_μm_eV": 2.86, "direct_absorption_at_589_nm_per_μm": 0, "efficiency_of_an_ideal_solar_cell_0.5_μm_thick_by_direct_absorption_percent": 9.2}, "ground_state": {"method": "r²SCAN", "program": "dft", "energy_above_hull_meV_per_atom": 0, "magnetic_order": "ferrimagnetic", "kind_of_order_is_decided_in_this_method": false}, "notes_on_the_results": {"notes": ["Spin–orbit coupling takes much of r²SCAN's gap, so this spectrum, which lacks it, may be far from the real one.", "Every transition is moved up by 2.00 eV, which makes the least direct gap 2.59 eV, as in HSE06. The band gap in HSE06 is 2.27 eV, and without phonons nothing is absorbed between the two. The calculated cell is nearly 4 copies of a smaller one, whose bands it folds together, so the least direct gap here may be an indirect gap of that smaller cell.", "The transition across r²SCAN's least direct gap, at a point near k = (0.28, 0, 0) in this cell's folded zone, is weak: its Kane energy 2|p|²/m is 0.02 eV, as a mean over polarisations. That is summed over the 2 transitions within about 0.03 eV of the lowest. No transition at that point up to 3.0 eV higher has a mean Kane energy of 1 eV.", "The polarisations' onsets lie close together: their spread, from where one reaches 1 per μm to where all do, is 0.02 eV.", "Up to 10 eV, the mean ε₂, smoothed by 0.1 eV, has 7 peaks, of which the lowest in energy and the most prominent are 4.5 at 3.0 eV, 3.4 at 4.7 eV, 4.2 at 6.6 eV and 3.2 at 9.3 eV.", "The mean index rises by 0.3161 from 656 to 486 nm, for an Abbe number of 4.1, which doesn't count, since the crystal absorbs at or near those wavelengths.", "Sunlight (AM1.5G) offers 9.5 mA/cm² above the band gap of 2.27 eV, of which a film 500 nm thick on a mirror, with no reflection at its front, absorbs 5.1 by direct transitions. With only the radiative loss of a perfect absorber with that gap, a film's efficiency would be 9.2%. That is as uncertain as the absorption near the edge.", "The shift exceeds the gap that it corrects, so the strength of the absorption near the edge is uncertain. Where that absorption is strong, the index is uncertain too, even at long wavelengths. In a magnet one shift for all transitions is crude, and those within an ion's own shell, which colour many such crystals, are missing. Its magnetic order, with its orbitals, has less symmetry than the given structure, and so adds to any difference between polarisations. Domains, or warmth, would average that part out. With Pu, spin–orbit coupling could lower the edge by anything from almost nothing to about 1.2 eV, and no value from this spectrum is corrected for that. If p, d or f levels of Pu form a band edge, spin–orbit coupling mixes them, which can brighten a weak or forbidden transition, though not one that parity forbids. r²SCAN misplaces the f levels of Pu, so the transitions from or to them are unreliable.", "The order of its spins splits polarisations that the given structure makes alike, so the spread of the onsets is unsure, and the birefringence may owe something to that order.", "The remaining notes are on the crystal's structure and ground state.", "The ground state's moments on plutonium are the spins alone, without the orbital moments that spin–orbit coupling brings. The real moments on plutonium, and their order, may be quite different, or they may vanish.", "The magnetic order is undecided, since the lowest states are too close to rank with confidence.", "The gap depends on the order: in r²SCAN and on the same k-points, another state, with opposed spins and no net moment, has a gap that is 0.23 eV wider.", "In its magnetic order, a distortion shifts atoms by up to 0.06 Å, which is averaged out in the structure that is given."]}, "run_times": {"this_property": ["HSE06 single point with band energies, 3 runs (20 atoms, 3×3×3 k-mesh, spin-polarised): from 3.5 min (bands at 1 k-point) to 4.4 min (bands at 5 k-points) on 16 vCPUs (Intel Xeon), summing to 12 min.", "PBEsol+U single point, 2 runs (20 atoms, 2×2×2 k-mesh, spin-polarised): 7 s each on 4 vCPUs (AMD EPYC).", "PBEsol+U search for the lowest filling of the orbitals (20 atoms, 2×2×2 k-mesh, spin-polarised, light settings): 42 s on 4 vCPUs (AMD EPYC).", "r²SCAN single point with independent-particle optics, 2 runs (20 atoms, 8×8×8 k-mesh, spin-polarised): 87 s (1 k-point for the optics, 63 empty bands) and 13 min (100 empty bands, k·p interpolation between the k-points) on 16 vCPUs (Intel Xeon).", "Together these used 7.0 vCPU-hours."]}}